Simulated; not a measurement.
{"formula": "Ba3Sn2O7", "space_group": "I4/mmm", "property": "shifts of the vibrations at Γ with pressure", "method": {"name": "harmonic modes at Γ, from force constants by perturbation theory in r²SCAN, in cells with 2% less and more volume, with the shape and atoms relaxed", "program": "The DFT code, with our own scripts for the modes and their slopes", "known_error": "In our tests on 14 insulators without moments, half of 62 measured slopes, all under 10 cm⁻¹ per GPa, were met within 0.4, and nine in ten within 1.1."}, "notes": ["A Grüneisen parameter is −d ln ν/d ln V, and a slope is that times the frequency over the bulk modulus, both at zero pressure and 0 K.", "In our tests, two codes' Grüneisen parameters differed by up to 0.15 for lines above 170 cm⁻¹, and mostly by up to 0.4 for those from 90 to 150, and none under 90 was compared. For a line near 90 cm⁻¹ that pressure softens fast, they were −5.9 and −4.4.", "Polar modes are taken at their transverse frequencies.", "The values leave out spin–orbit coupling.", "The remaining notes are on the crystal's structure and ground state.", "The gap in r²SCAN is typically 20 to 30% too narrow, by our tests."], "values": {"highest_mode_slope_cm-1_per_GPa": 7.4, "highest_mode_gruneisen_parameter": 1.41, "least_gruneisen_parameter_of_modes_from_50_cm-1": 0.37, "modes": [{"frequency_cm-1": 73, "symmetry": "Eg", "allowed_in": "Raman", "gruneisen_parameter": 1.0, "slope_cm-1_per_GPa": 0.6, "kinetic_energy_and_motion": "Ba 71%, Sn 21%"}, {"frequency_cm-1": 86, "symmetry": "Eu", "allowed_in": "infrared", "gruneisen_parameter": 2.3, "slope_cm-1_per_GPa": 1.6, "kinetic_energy_and_motion": "Ba 98%"}, {"frequency_cm-1": 128, "symmetry": "Eu", "allowed_in": "infrared", "gruneisen_parameter": 2.4, "slope_cm-1_per_GPa": 2.5, "kinetic_energy_and_motion": "Ba 47%, Sn 33%, O 20%"}, {"frequency_cm-1": 129, "symmetry": "Eg", "allowed_in": "Raman", "gruneisen_parameter": 2.1, "slope_cm-1_per_GPa": 2.2, "kinetic_energy_and_motion": "Sn 51%, Ba 28%, O 21%"}, {"frequency_cm-1": 133, "symmetry": "A1g", "allowed_in": "Raman", "gruneisen_parameter": 3.0, "slope_cm-1_per_GPa": 3.1, "kinetic_energy_and_motion": "Ba 88%"}, {"frequency_cm-1": 140, "symmetry": "A2u", "allowed_in": "infrared", "gruneisen_parameter": 1.5, "slope_cm-1_per_GPa": 1.7, "kinetic_energy_and_motion": "Ba 94%"}, {"frequency_cm-1": 146, "symmetry": "A2u", "allowed_in": "infrared", "gruneisen_parameter": 2.7, "slope_cm-1_per_GPa": 3.2, "kinetic_energy_and_motion": "Ba 50%, Sn 32%, O 18%"}, {"frequency_cm-1": 191, "symmetry": "A1g", "allowed_in": "Raman", "gruneisen_parameter": 1.36, "slope_cm-1_per_GPa": 2.1, "kinetic_energy_and_motion": "Sn 75%"}, {"frequency_cm-1": 220, "symmetry": "Eu", "allowed_in": "infrared", "gruneisen_parameter": 1.02, "slope_cm-1_per_GPa": 1.8, "kinetic_energy_and_motion": "O 91%"}, {"frequency_cm-1": 233, "symmetry": "Eg", "allowed_in": "Raman", "gruneisen_parameter": 0.9, "slope_cm-1_per_GPa": 1.7, "kinetic_energy_and_motion": "O 91%"}, {"frequency_cm-1": 246, "symmetry": "Eu", "allowed_in": "infrared", "gruneisen_parameter": 1.1, "slope_cm-1_per_GPa": 2.2, "kinetic_energy_and_motion": "O 100%"}, {"frequency_cm-1": 252, "symmetry": "B2u", "allowed_in": "neither Raman nor infrared", "gruneisen_parameter": 0.77, "slope_cm-1_per_GPa": 1.5, "kinetic_energy_and_motion": "O 100%"}, {"frequency_cm-1": 255, "symmetry": "Eu", "allowed_in": "infrared", "gruneisen_parameter": 1.14, "slope_cm-1_per_GPa": 2.3, "kinetic_energy_and_motion": "O 79%, Sn 21%"}, {"frequency_cm-1": 261, "symmetry": "Eg", "allowed_in": "Raman", "gruneisen_parameter": 1.15, "slope_cm-1_per_GPa": 2.4, "kinetic_energy_and_motion": "O 85%"}, {"frequency_cm-1": 268, "symmetry": "B1g", "allowed_in": "Raman", "gruneisen_parameter": 0.8, "slope_cm-1_per_GPa": 1.7, "kinetic_energy_and_motion": "O 100%"}, {"frequency_cm-1": 309, "symmetry": "A2u", "allowed_in": "infrared", "gruneisen_parameter": 0.37, "slope_cm-1_per_GPa": 0.9, "kinetic_energy_and_motion": "O 73%, Sn 27%"}, {"frequency_cm-1": 411, "symmetry": "A1g", "allowed_in": "Raman", "gruneisen_parameter": 0.84, "slope_cm-1_per_GPa": 2.8, "kinetic_energy_and_motion": "O 91%"}, {"frequency_cm-1": 527, "symmetry": "A2u", "allowed_in": "infrared", "gruneisen_parameter": 1.57, "slope_cm-1_per_GPa": 6.6, "kinetic_energy_and_motion": "O 96%; stretches Sn–O"}, {"frequency_cm-1": 550, "symmetry": "A1g", "allowed_in": "Raman", "gruneisen_parameter": 1.08, "slope_cm-1_per_GPa": 4.7, "kinetic_energy_and_motion": "O 90%; stretches Sn–O"}, {"frequency_cm-1": 607, "symmetry": "Eu", "allowed_in": "infrared", "gruneisen_parameter": 2.22, "slope_cm-1_per_GPa": 10.7, "kinetic_energy_and_motion": "O 95%; stretches Sn–O"}, {"frequency_cm-1": 608, "symmetry": "Eg", "allowed_in": "Raman", "gruneisen_parameter": 2.21, "slope_cm-1_per_GPa": 10.7, "kinetic_energy_and_motion": "O 95%; stretches Sn–O"}, {"frequency_cm-1": 658, "symmetry": "A2u", "allowed_in": "infrared", "gruneisen_parameter": 1.41, "slope_cm-1_per_GPa": 7.4, "kinetic_energy_and_motion": "O 97%; stretches Sn–O"}], "bulk_modulus_GPa": 125, "percent_change_of_axes_for_1_percent_of_volume": {"a": 0.33, "c": 0.34}}, "structure": {"cell": {"a": 4.148, "c": 21.564}, "sites": [["Ba", "2a", 0, 0, 0], ["Ba", "4e", 0, 0, 0.1853], ["Sn", "4e", 0, 0, 0.4038], ["O", "2b", 0, 0, 0.5], ["O", "4e", 0, 0, 0.3084], ["O", "8g", 0, 0.5, 0.0952]], "relaxed_in": "r²SCAN", "starting_structure": "a calculated one from the Open Quantum Materials Database"}, "ground_state": {"method": "r²SCAN", "program": "dft", "energy_above_hull_meV_per_atom": 0, "magnetic_order": "none"}, "notes_on_the_results": {"notes": ["A separate calculation of its harmonic spectrum, by frozen waves, found no imaginary mode at its own wavevectors."]}, "run_times": {"this_property": ["r²SCAN relaxation in a fixed cell, 5 runs (12 atoms, 243 k-points): from 5 s (1 step) to 11 s (5 steps) on 16 vCPUs (AMD EPYC), summing to 44 s.", "r²SCAN DFPT Γ-point phonons with their ground state, 3 runs (12 atoms, 100 k-points): 19 to 23 s each on 16 vCPUs (AMD EPYC), summing to 62 s.", "Together these used 28 vCPU-minutes."]}}